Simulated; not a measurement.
{"material": "RuAl(110) on MoO₂(010) (tugarinovite structure)", "family": "metal films on ceramics with which they would react", "design": {"metal": "RuAl(110)", "substrate": "MoO2(010)"}, "interface": "RuAl(110) on MoO₂(010) (tugarinovite structure)", "metal_structure": "caesium chloride", "model": "A clean film on a clean face, at 0 K. It is strained to a common cell with at least six of its atoms to a layer, and never to a smaller one or a multiple of that, even where the two lattices match, so it usually meets the face at many different sites. The work of adhesion is the work to part them, or twice the metal's surface energy if that is less. The contact angle follows from it by the Young–Dupré equation.", "method": "r²SCAN+rVV10 with PAW at 450 eV, in the DFT code. The learned potential PET-MAD searched for the face's reconstruction and the film's placing, and DFT relaxed the lowest that it found, with the ceramic's lower half held and the film's outer layers rigid. There is no dipole correction. Each material's crystal and surface energy, and an insulator's band edges, were calculated once beforehand, and aren't among this design's timed runs.", "check_against_measurements": {"summary": "This method failed its check. On 45 pairs that would react, changes in the work of adhesion were 1.3 J/m² from those of liquid drops, mostly read at second hand, where 0.45 was allowed and predicting none gives 0.94. Under half of the large changes had the right sign. The drops' works were divided by 0.78, for temperature. A real drop lies on the products of its reaction, while this film lies on the unreacted crystal. The angle was not scored, and the height and any barrier are unchecked.", "properties": {}}, "known_limit": "The work to part is the strained film's, while the metal's surface energy is the unstrained one. The contact angle, the cap on the work of adhesion and any interface energy therefore mix the two, and may be biased where the strain changes the film's area by over 5%, as it does in this cell. The size of that bias wasn't calculated. There is no Hubbard U, and no spin unless the metal is a magnet, so the oxide's metal ions at the cut face may be poorly described.", "warnings": ["The film is perfectly ordered, and none of its elements is let gather at a face. Its contact angle is only formal."], "work_of_adhesion_J_per_m2": 1.92, "work_to_part_J_per_m2": 1.92, "work_to_part_before_sides_relax_J_per_m2": 3.62, "work_to_part_by_PET_MAD_J_per_m2": 1.18, "given_back_as_sides_relax_J_per_m2": {"film": 0.17, "ceramic": 1.53}, "contact_angle_degrees": 107, "metal_surface_energy_J_per_m2": 2.7, "ceramic_surface_energy_mean_of_both_faces_J_per_m2": 2.05, "first_layer_above_highest_ceramic_atom_angstrom": 1.39, "first_layer_to_nearest_ceramic_atom": {"Al–O": {"least_angstrom": 1.85, "mean_angstrom": 2.29, "film_atoms": 12, "film_atoms_near_the_least": 7, "near_means_within_angstrom": 0.35}, "Al–Mo": {"least_angstrom": 2.77, "mean_angstrom": 3.04, "film_atoms": 12, "film_atoms_near_the_least": 7, "near_means_within_angstrom": 0.35}, "Ru–O": {"least_angstrom": 1.99, "mean_angstrom": 2.27, "film_atoms": 12, "film_atoms_near_the_least": 8, "near_means_within_angstrom": 0.35}, "Ru–Mo": {"least_angstrom": 2.36, "mean_angstrom": 2.87, "film_atoms": 12, "film_atoms_near_the_least": 4, "near_means_within_angstrom": 0.35}}, "in_the_top_angstrom_of_a_cell_of_the_bare_face": "2 O", "area_angstrom2": 134.3, "film_principal_strains": [-0.0514, -0.0589], "angle_as_laid_between_film_shortest_in_plane_bond_and_face_shortest_repeat_degrees": 4.7, "k_mesh": [5, 1, 1], "crystals": ["MoO₂ is indexed in P21/c, with a = 5.522 Å, b = 4.864 Å, c = 5.625 Å, β = 120.2°, as DFT relaxed it. It started from the Materials Project's entry mp-559140, which PET-MAD relaxed first.", "RuAl is indexed in Pm-3m, with a = 2.977 Å, as DFT relaxed it. It started from the Crystallography Open Database's entry 1527371, which PET-MAD relaxed first."], "structure_relaxed_by_PET_MAD": {"cell_angstrom": [[-5.625, 0.0, 0.0], [2.623, -23.872, 0.0], [0.0, 0.0, 28.622]], "elements": ["O", "O", "O", "O", "O", "O", "O", "O", "O", "O", "Mo", "Mo", "Mo", "Mo", "Mo", "Mo", "Mo", "Mo", "Mo", "Mo", "O", "O", "O", "O", "O", "O", "O", "O", "O", "O", "O", "O", "O", "O", "O", "O", "O", "O", "O", "O", "Mo", "Mo", "Mo", "Mo", "Mo", "Mo", "Mo", "Mo", "Mo", "Mo", "O", "O", "O", "O", "O", "O", "O", "O", "O", "O", "O", "O", "O", "O", "O", "O", "O", "O", "O", "O", "Mo", "Mo", "Mo", "Mo", "Mo", "Mo", "Mo", "Mo", "Mo", "Mo", "O", "O", "O", "O", "O", "O", "O", "O", "O", "O", "O", "O", "O", "O", "O", "O", "O", "O", "O", "O", "Mo", "Mo", "Mo", "Mo", "Mo", "Mo", "Mo", "Mo", "Mo", "Mo", "O", "O", "O", "O", "O", "O", "O", "O", "O", "O", "Al", "Al", "Al", "Al", "Al", "Al", "Al", "Al", "Al", "Al", "Al", "Al", "Ru", "Ru", "Ru", "Ru", "Ru", "Ru", "Ru", "Ru", "Ru", "Ru", "Ru", "Ru", "Al", "Al", "Al", "Al", "Al", "Al", "Al", "Al", "Al", "Al", "Al", "Al", "Ru", "Ru", "Ru", "Ru", "Ru", "Ru", "Ru", "Ru", "Ru", "Ru", "Ru", "Ru", "Al", "Al", "Al", "Al", "Al", "Al", "Al", "Al", "Al", "Al", "Al", "Al", "Ru", "Ru", "Ru", "Ru", "Ru", "Ru", "Ru", "Ru", "Ru", "Ru", "Ru", "Ru", "Al", "Al", "Al", "Al", "Al", "Al", "Al", "Al", "Al", "Al", "Al", "Al", "Ru", "Ru", "Ru", "Ru", "Ru", "Ru", "Ru", "Ru", "Ru", "Ru", "Ru", "Ru"], "positions_angstrom": [[-1.439, -21.443, 5.5], [-1.363, -11.894, 5.5], [1.412, -16.669, 5.5], [-1.287, -2.346, 5.5], [-4.137, -7.12, 5.5], [-0.859, -18.63, 5.949], [-0.783, -9.082, 5.949], [-3.634, -13.856, 5.949], [1.915, -23.405, 5.949], [-3.558, -4.307, 5.949], [0.641, -17.806, 6.766], [0.717, -8.257, 6.766], [-2.133, -13.031, 6.766], [-2.209, -22.58, 6.766], [-2.057, -3.482, 6.766], [-1.007, -20.269, 6.934], [-0.931, -10.72, 6.934], [-3.782, -15.495, 6.934], [-0.855, -1.171, 6.934], [-3.706, -5.946, 6.934], [0.74, -19.678, 7.657], [0.816, -10.129, 7.657], [-2.034, -14.903, 7.657], [-4.733, -0.58, 7.657], [-1.958, -5.354, 7.657], [-3.325, -17.217, 7.828], [-3.249, -7.668, 7.828], [-0.474, -12.443, 7.828], [-0.55, -21.992, 7.828], [-0.398, -2.894, 7.828], [2.284, -22.03, 8.226], [-3.265, -12.482, 8.226], [-0.49, -17.256, 8.226], [-3.189, -2.933, 8.226], [-0.414, -7.707, 8.226], [-2.167, -19.623, 8.269], [-2.091, -10.074, 8.269], [0.684, -14.848, 8.269], [-2.015, -0.525, 8.269], [-4.865, -5.299, 8.269], [1.822, -20.396, 9.26], [-3.727, -10.847, 9.26], [-0.952, -15.622, 9.26], [-3.651, -1.298, 9.26], [-0.876, -6.073, 9.26], [-2.12, -17.788, 9.29], [-2.044, -8.239, 9.29], [0.731, -13.014, 9.29], [0.655, -22.563, 9.29], [-4.818, -3.465, 9.29], [1.833, -18.571, 10.223], [-3.716, -9.022, 10.223], [-0.942, -13.796, 10.223], [-1.018, -23.345, 10.223], [-0.866, -4.247, 10.223], [-2.548, -16.169, 10.324], [-2.472, -6.62, 10.324], [0.303, -11.395, 10.324], [0.227, -20.944, 10.324], [-5.246, -1.846, 10.324], [-2.588, -20.931, 10.66], [-2.519, -11.413, 10.664], [0.258, -16.161, 10.676], [-2.434, -1.841, 10.678], [0.337, -6.623, 10.668], [-0.983, -18.55, 10.753], [-0.91, -9.034, 10.735], [-3.768, -13.798, 10.759], [1.784, -23.35, 10.742], [-3.69, -4.247, 10.76], [0.697, -17.798, 11.699], [0.794, -8.279, 11.646], [-2.069, -13.06, 11.681], [-2.141, -22.596, 11.657], [-1.992, -3.48, 11.7], [-1.007, -20.371, 11.748], [-0.932, -10.863, 11.737], [-3.774, -15.613, 11.78], [-0.841, -1.285, 11.786], [-3.712, -6.056, 11.765], [0.696, -19.616, 12.611], [0.791, -10.101, 12.622], [-2.098, -14.882, 12.668], [-4.774, -0.492, 12.592], [-1.975, -5.321, 12.625], [-3.331, -17.251, 12.799], [-3.213, -7.755, 12.656], [-0.424, -12.508, 12.674], [-0.532, -22.041, 12.667], [-0.361, -2.99, 12.698], [2.269, -22.04, 13.135], [-3.284, -12.498, 13.18], [-0.529, -17.244, 13.207], [-3.19, -2.926, 13.214], [-0.408, -7.812, 13.149], [-2.076, -19.6, 13.304], [-2.021, -10.16, 13.238], [0.742, -14.883, 13.331], [-1.971, -0.504, 13.273], [-4.778, -5.338, 13.27], [1.835, -20.389, 14.106], [-3.772, -10.827, 14.091], [-0.951, -15.557, 14.209], [-3.611, -1.246, 14.238], [-0.909, -6.176, 14.069], [-2.143, -17.758, 14.273], [-2.112, -8.333, 14.154], [0.673, -13.001, 14.232], [0.597, -22.474, 14.2], [-4.831, -3.458, 14.266], [1.55, -18.573, 15.111], [-3.978, -8.838, 14.907], [-1.223, -13.611, 14.795], [-1.275, -23.078, 15.036], [-0.947, -4.338, 15.013], [-2.854, -15.969, 15.26], [-2.668, -6.524, 14.883], [-5.51, -11.184, 15.064], [-0.036, -20.682, 14.845], [-5.534, -1.667, 14.7], [-4.454, -23.727, 16.753], [-4.568, -27.653, 16.68], [-4.5, -31.608, 16.786], [-4.618, -35.584, 16.741], [-4.642, -39.639, 16.827], [-4.62, -43.565, 16.649], [-7.325, -23.716, 16.75], [-7.28, -27.678, 16.921], [-7.439, -31.631, 16.491], [-1.817, -35.626, 16.711], [-1.771, -39.556, 16.536], [-1.854, -43.594, 16.701], [-3.085, -21.662, 16.379], [-3.068, -25.708, 16.641], [-3.128, -29.584, 16.462], [-3.205, -33.629, 16.681], [-3.277, -37.706, 16.519], [-3.2, -41.536, 16.436], [-5.911, -21.749, 16.585], [-5.933, -25.703, 16.449], [-5.977, -29.681, 16.716], [-5.99, -33.596, 16.451], [-6.032, -37.516, 16.459], [-6.044, -41.59, 16.683], [-4.46, -21.711, 18.768], [-4.51, -25.677, 18.826], [-4.518, -29.67, 18.815], [-4.572, -33.627, 18.828], [-4.61, -37.623, 18.828], [-4.605, -41.599, 18.829], [-7.297, -21.709, 18.818], [-7.302, -25.689, 18.847], [-7.366, -29.653, 18.864], [-1.75, -33.64, 18.8], [-1.775, -37.615, 18.781], [-1.84, -41.608, 18.85], [-3.081, -23.704, 18.86], [-3.135, -27.659, 18.867], [-3.121, -31.644, 18.822], [-3.18, -35.644, 18.828], [-3.188, -39.598, 18.839], [-3.238, -43.602, 18.803], [-5.897, -23.694, 18.822], [-5.906, -27.681, 18.902], [-5.971, -31.642, 18.836], [-5.994, -35.62, 18.825], [-6.036, -39.612, 18.824], [-6.05, -43.589, 18.792], [-4.489, -23.698, 21.016], [-4.52, -27.677, 21.016], [-4.552, -31.656, 21.016], [-4.584, -35.634, 21.016], [-4.615, -39.613, 21.016], [-4.647, -43.592, 21.016], [-7.301, -23.698, 21.016], [-7.333, -27.677, 21.016], [-7.365, -31.656, 21.016], [-1.771, -35.634, 21.016], [-1.803, -39.613, 21.016], [-1.834, -43.592, 21.016], [-3.066, -21.709, 21.017], [-3.098, -25.688, 21.017], [-3.13, -29.666, 21.017], [-3.162, -33.645, 21.017], [-3.193, -37.624, 21.017], [-3.225, -41.602, 21.017], [-5.879, -21.709, 21.017], [-5.911, -25.688, 21.017], [-5.942, -29.666, 21.017], [-5.974, -33.645, 21.017], [-6.006, -37.624, 21.017], [-6.037, -41.602, 21.017], [-4.473, -21.709, 23.122], [-4.504, -25.688, 23.122], [-4.536, -29.666, 23.122], [-4.568, -33.645, 23.122], [-4.6, -37.624, 23.122], [-4.631, -41.602, 23.122], [-7.285, -21.709, 23.122], [-7.317, -25.688, 23.122], [-7.349, -29.666, 23.122], [-1.755, -33.645, 23.122], [-1.787, -37.624, 23.122], [-1.819, -41.602, 23.122], [-3.082, -23.698, 23.122], [-3.114, -27.677, 23.122], [-3.146, -31.656, 23.122], [-3.177, -35.634, 23.122], [-3.209, -39.613, 23.122], [-3.241, -43.592, 23.122], [-5.895, -23.698, 23.122], [-5.926, -27.677, 23.122], [-5.958, -31.656, 23.122], [-5.99, -35.634, 23.122], [-6.022, -39.613, 23.122], [-6.053, -43.592, 23.122]]}, "structure_relaxed_by_DFT": {"cell_angstrom": [[-5.625, 0.0, 0.0], [2.623, -23.872, 0.0], [0.0, 0.0, 28.622]], "elements": ["O", "O", "O", "O", "O", "O", "O", "O", "O", "O", "Mo", "Mo", "Mo", "Mo", "Mo", "Mo", "Mo", "Mo", "Mo", "Mo", "O", "O", "O", "O", "O", "O", "O", "O", "O", "O", "O", "O", "O", "O", "O", "O", "O", "O", "O", "O", "Mo", "Mo", "Mo", "Mo", "Mo", "Mo", "Mo", "Mo", "Mo", "Mo", "O", "O", "O", "O", "O", "O", "O", "O", "O", "O", "O", "O", "O", "O", "O", "O", "O", "O", "O", "O", "Mo", "Mo", "Mo", "Mo", "Mo", "Mo", "Mo", "Mo", "Mo", "Mo", "O", "O", "O", "O", "O", "O", "O", "O", "O", "O", "O", "O", "O", "O", "O", "O", "O", "O", "O", "O", "Mo", "Mo", "Mo", "Mo", "Mo", "Mo", "Mo", "Mo", "Mo", "Mo", "O", "O", "O", "O", "O", "O", "O", "O", "O", "O", "Al", "Al", "Al", "Al", "Al", "Al", "Al", "Al", "Al", "Al", "Al", "Al", "Ru", "Ru", "Ru", "Ru", "Ru", "Ru", "Ru", "Ru", "Ru", "Ru", "Ru", "Ru", "Al", "Al", "Al", "Al", "Al", "Al", "Al", "Al", "Al", "Al", "Al", "Al", "Ru", "Ru", "Ru", "Ru", "Ru", "Ru", "Ru", "Ru", "Ru", "Ru", "Ru", "Ru", "Al", "Al", "Al", "Al", "Al", "Al", "Al", "Al", "Al", "Al", "Al", "Al", "Ru", "Ru", "Ru", "Ru", "Ru", "Ru", "Ru", "Ru", "Ru", "Ru", "Ru", "Ru", "Al", "Al", "Al", "Al", "Al", "Al", "Al", "Al", "Al", "Al", "Al", "Al", "Ru", "Ru", "Ru", "Ru", "Ru", "Ru", "Ru", "Ru", "Ru", "Ru", "Ru", "Ru"], "positions_angstrom": [[-1.439, -21.443, 5.5], [-1.363, -11.894, 5.5], [1.412, -16.669, 5.5], [-1.287, -2.346, 5.5], [-4.137, -7.12, 5.5], [-0.859, -18.63, 5.949], [-0.783, -9.082, 5.949], [-3.634, -13.856, 5.949], [1.915, -23.405, 5.949], [-3.558, -4.307, 5.949], [0.641, -17.806, 6.766], [0.717, -8.257, 6.766], [-2.133, -13.031, 6.766], [-2.209, -22.58, 6.766], [-2.057, -3.482, 6.766], [-1.007, -20.269, 6.934], [-0.931, -10.72, 6.934], [-3.782, -15.495, 6.934], [-0.855, -1.171, 6.934], [-3.706, -5.946, 6.934], [0.74, -19.678, 7.657], [0.816, -10.129, 7.657], [-2.034, -14.903, 7.657], [-4.733, -0.58, 7.657], [-1.958, -5.354, 7.657], [-3.325, -17.217, 7.828], [-3.249, -7.668, 7.828], [-0.474, -12.443, 7.828], [-0.55, -21.992, 7.828], [-0.398, -2.894, 7.828], [2.284, -22.03, 8.226], [-3.265, -12.482, 8.226], [-0.49, -17.256, 8.226], [-3.189, -2.933, 8.226], [-0.414, -7.707, 8.226], [-2.167, -19.623, 8.269], [-2.091, -10.074, 8.269], [0.684, -14.848, 8.269], [-2.015, -0.525, 8.269], [-4.865, -5.299, 8.269], [1.822, -20.396, 9.26], [-3.727, -10.847, 9.26], [-0.952, -15.622, 9.26], [-3.651, -1.298, 9.26], [-0.876, -6.073, 9.26], [-2.12, -17.788, 9.29], [-2.044, -8.239, 9.29], [0.731, -13.014, 9.29], [0.655, -22.563, 9.29], [-4.818, -3.465, 9.29], [1.833, -18.571, 10.223], [-3.716, -9.022, 10.223], [-0.942, -13.796, 10.223], [-1.018, -23.345, 10.223], [-0.866, -4.247, 10.223], [-2.548, -16.169, 10.324], [-2.472, -6.62, 10.324], [0.303, -11.395, 10.324], [0.227, -20.944, 10.324], [-5.246, -1.846, 10.324], [-2.6, -20.932, 10.675], [-2.525, -11.405, 10.672], [0.248, -16.159, 10.686], [-2.438, -1.844, 10.693], [0.329, -6.625, 10.67], [-0.998, -18.55, 10.748], [-0.917, -9.029, 10.725], [-3.773, -13.791, 10.752], [1.775, -23.345, 10.746], [-3.695, -4.234, 10.754], [0.697, -17.801, 11.691], [0.788, -8.281, 11.648], [-2.08, -13.045, 11.685], [-2.15, -22.606, 11.663], [-2.003, -3.484, 11.706], [-1.018, -20.364, 11.748], [-0.925, -10.859, 11.732], [-3.776, -15.618, 11.761], [-0.843, -1.282, 11.801], [-3.716, -6.06, 11.761], [0.697, -19.606, 12.6], [0.802, -10.102, 12.589], [-2.087, -14.874, 12.64], [-4.75, -0.489, 12.564], [-1.978, -5.32, 12.602], [-3.317, -17.271, 12.76], [-3.201, -7.759, 12.633], [-0.419, -12.514, 12.649], [-0.52, -22.073, 12.639], [-0.344, -3.026, 12.681], [2.315, -22.054, 13.17], [-3.25, -12.513, 13.199], [-0.492, -17.259, 13.205], [-3.17, -2.959, 13.234], [-0.402, -7.84, 13.136], [-2.084, -19.614, 13.274], [-2.029, -10.167, 13.201], [0.749, -14.887, 13.286], [-1.953, -0.517, 13.239], [-4.793, -5.375, 13.222], [1.809, -20.399, 14.076], [-3.763, -10.848, 14.091], [-0.964, -15.569, 14.126], [-3.581, -1.295, 14.271], [-0.913, -6.207, 14.054], [-2.126, -17.746, 14.24], [-2.085, -8.345, 14.118], [0.693, -13.0, 14.209], [0.606, -22.463, 14.138], [-4.84, -3.483, 14.238], [1.562, -18.565, 15.099], [-3.944, -8.869, 14.868], [-1.18, -13.641, 14.774], [-1.252, -23.106, 15.038], [-0.952, -4.359, 14.965], [-2.784, -15.947, 15.238], [-2.672, -6.561, 14.879], [-5.512, -11.156, 15.026], [-0.032, -20.696, 14.836], [-5.504, -1.66, 14.668], [-4.412, -23.676, 16.744], [-4.552, -27.635, 16.611], [-4.469, -31.586, 16.752], [-4.577, -35.582, 16.719], [-4.61, -39.638, 16.828], [-4.562, -43.525, 16.642], [-7.29, -23.713, 16.738], [-7.244, -27.635, 16.924], [-7.417, -31.625, 16.374], [-1.798, -35.625, 16.705], [-1.726, -39.534, 16.588], [-1.789, -43.591, 16.705], [-2.989, -21.64, 16.418], [-3.054, -25.694, 16.64], [-3.084, -29.545, 16.413], [-3.178, -33.623, 16.705], [-3.245, -37.695, 16.522], [-3.129, -41.522, 16.433], [-5.881, -21.717, 16.611], [-5.872, -25.666, 16.466], [-5.964, -29.66, 16.74], [-5.966, -33.604, 16.447], [-5.996, -37.52, 16.556], [-5.992, -41.581, 16.69], [-4.411, -21.695, 18.774], [-4.487, -25.649, 18.842], [-4.471, -29.667, 18.81], [-4.552, -33.6, 18.833], [-4.578, -37.607, 18.828], [-4.559, -41.584, 18.832], [-7.269, -21.693, 18.833], [-7.256, -25.681, 18.84], [-7.35, -29.619, 18.873], [-1.709, -33.627, 18.801], [-1.74, -37.595, 18.801], [-1.81, -41.594, 18.852], [-3.04, -23.701, 18.851], [-3.119, -27.633, 18.845], [-3.072, -31.638, 18.796], [-3.152, -35.62, 18.838], [-3.153, -39.578, 18.83], [-3.197, -43.593, 18.797], [-5.862, -23.666, 18.803], [-5.854, -27.68, 18.894], [-5.951, -31.612, 18.802], [-5.96, -35.607, 18.814], [-6.003, -39.61, 18.825], [-6.007, -43.563, 18.791], [-4.455, -23.68, 21.003], [-4.487, -27.659, 21.003], [-4.519, -31.638, 21.003], [-4.55, -35.616, 21.003], [-4.582, -39.595, 21.003], [-4.614, -43.574, 21.003], [-7.268, -23.68, 21.003], [-7.3, -27.659, 21.003], [-7.331, -31.638, 21.003], [-1.738, -35.616, 21.003], [-1.769, -39.595, 21.003], [-1.801, -43.574, 21.003], [-3.033, -21.691, 21.003], [-3.065, -25.669, 21.003], [-3.096, -29.648, 21.003], [-3.128, -33.627, 21.003], [-3.16, -37.606, 21.003], [-3.192, -41.584, 21.003], [-5.846, -21.691, 21.003], [-5.877, -25.669, 21.003], [-5.909, -29.648, 21.003], [-5.941, -33.627, 21.003], [-5.972, -37.606, 21.003], [-6.004, -41.584, 21.003], [-4.44, -21.691, 23.108], [-4.471, -25.669, 23.108], [-4.503, -29.648, 23.108], [-4.534, -33.627, 23.108], [-4.566, -37.606, 23.108], [-4.598, -41.584, 23.108], [-7.252, -21.691, 23.108], [-7.284, -25.669, 23.108], [-7.315, -29.648, 23.108], [-1.722, -33.627, 23.108], [-1.754, -37.606, 23.108], [-1.785, -41.584, 23.108], [-3.049, -23.68, 23.108], [-3.081, -27.659, 23.108], [-3.112, -31.638, 23.108], [-3.144, -35.616, 23.108], [-3.176, -39.595, 23.108], [-3.207, -43.574, 23.108], [-5.862, -23.68, 23.108], [-5.893, -27.659, 23.108], [-5.925, -31.638, 23.108], [-5.957, -35.616, 23.108], [-5.988, -39.595, 23.108], [-6.02, -43.574, 23.108]]}, "notes_on_the_results": {"warnings": ["By PET-MAD's energies of known phases, these two would react, by 0.63 eV an atom. This is their contact before any new phase has grown."]}, "run_times": ["search of a film's placings with PET-MAD (216 atoms): 203 s on 16 vCPUs (Intel Xeon).", "r²SCAN+rVV10 relaxation of a slab, 6 runs (96 to 216 atoms): 114 to 2,029 s each on 16 vCPUs (AMD EPYC, Intel Xeon)."]}